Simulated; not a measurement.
{"formula": "GaN", "space_group": "P6_3mc", "property": "a dopant's or impurity's charge states, levels and formation energy", "of": {"defect": "P on N's site"}, "series": ["Guests on N's site in GaN (P6_3mc)", "P on N's site in different crystals"], "results": {"r²SCAN": {"method": {"name": "r²SCAN supercell at one k-point, searched from several starting structures in PBEsol, corrected for its size, and set against HSE06's band edges", "program": "VASP 6.6.1 for the supercells and the alignment of the band edges, and our DFT code for the host's permittivities, gap in HSE06 and competing phases, with our own scripts for the search, the relaxations and the size correction", "known_error": "As it's run here, against 16 measured levels of s and p elements on a site (12 in Si or Ge), this method was 0.09 eV off on average, or 7% of the gap (34% at worst), where guessing mid-gap is 31% off. That passed our mark. It gave no value for 2 more. The tests of the method as it's run here weren't blind: the calculation, and our rules for which values count, were refined after results on those cases had been seen, though nothing was fitted to them. Formation energies were checked only for 8 interstitial 3d metals in Si, and were 0.43 eV (16%) from measured ones on average, and mostly too low.", "formation_energies": "They are VASP's, and aren't shifted to our DFT code's, since no repeat in that code gave one. Only one of the host's elements is set by our DFT code's formation energy of the host. VASP's PAW files here are lighter, and on 247 binary compounds such files' formation energies differed from our DFT code's by 2% on average, but by up to 0.6 eV an ion in oxides."}, "values": {"stable_charges": null, "transition_levels": null, "formation_energy_with_fermi_level_at_valence_band_top_eV": null, "formation_energy_with_fermi_level_in_mid_gap_eV": null}}, "HSE06": {"method": {"name": "HSE06 supercell at one k-point, with the atoms relaxed from where r²SCAN left them after a search in PBEsol, and also from where the other hybrid did, and corrected for its size", "program": "Our DFT code, after the semilocal runs in VASP 6.6.1, with our own scripts for the search, the relaxations and the size correction", "known_error": "As it's run here, against 18 measured levels of s and p elements on a site (13 in Si or Ge), this method was 0.08 eV off on average, or 9% of the gap (36% at worst), and mostly too high, where guessing mid-gap is 32% off. That passed our mark. The tests of the method as it's run here weren't blind: the calculation, and our rules for which values count, were refined after results on those cases had been seen, though nothing was fitted to them."}, "values": {"stable_charges": null, "transition_levels": null}}, "DD-RSH-CAM": {"method": {"name": "DD-RSH-CAM supercell at one k-point, with the atoms relaxed from where r²SCAN left them after a search in PBEsol, and corrected for its size", "program": "Our DFT code, after the semilocal runs in VASP 6.6.1, with our own scripts for the search, the relaxations and the size correction", "known_error": "As it's run here, against 16 measured levels of s and p elements on a site (13 in Si or Ge), this method was 0.10 eV off on average, or 10% of the gap (42% at worst), and mostly too high, where guessing mid-gap is 31% off. That passed our mark. It gave no value for 2 more. The tests of the method as it's run here weren't blind: the calculation, and our rules for which values count, were refined after results on those cases had been seen, though nothing was fitted to them."}, "values": {"stable_charges": null, "transition_levels": null}}}, "agreement": "No functional gave this defect settled charges or levels, so there are none to compare.", "explaining_quantities": {"about": "These are for the first supercell, and the charges that came out stable, except those whose energy is only an estimate. Each functional relaxes from the last one's structure, and stops once it's predicted to gain under 8 meV more (16 in r²SCAN, after its first step), so distances may be a few hundredths of an Å off its own minimum, or still the last one's. One k-point can split bonds that should be equal, by as much as 6% for a soft centre in a narrow gap, and so a splitting of that size doesn't show a real distortion. A guest's move off its site may be false too. Orbitals are Kohn–Sham ones at the supercell's one k-point, which misses the band edges, and count from that functional's own valence-band top with no correction for the cell's charge, so they aren't transition levels. The nearest atoms needn't all be bonded.", "host_band_edges_on_r²SCAN's_structure_with_the_mean_potentials_aligned": {"r²SCAN": {"valence_band_top_eV": 0.0, "conduction_band_bottom_eV": 2.33}, "HSE06": {"valence_band_top_eV": -0.56, "conduction_band_bottom_eV": 2.65}}, "r²SCAN": {"moments_and_shares": "within VASP's atomic spheres", "nearest_atoms_of_the_replaced_atom_Å": {"Ga": [1.95, 1.95, 1.95, 1.95]}, "by_charge": {"+2": {"is_settled": false, "nearest_atoms_Å": {"N": [1.86], "Ga": [2.21, 2.32, 2.33]}, "guest_off_its_site_Å": 0.51, "largest_move_of_a_host_atom_Å": 0.82, "the_cell's_moment_μB": 0, "highest_filled_orbital": {"eV": 0.0, "percent_on_the_guest": 15}, "lowest_empty_orbital": {"eV": 2.38, "percent_on_the_guest": 14}}, "0": {"is_settled": false, "nearest_atoms_Å": {"Ga": [2.17, 2.17, 2.18, 2.2]}, "guest_off_its_site_Å": 0.02, "largest_move_of_a_host_atom_Å": 0.27, "the_cell's_moment_μB": 0, "highest_filled_orbital": {"eV": 0.17, "percent_on_the_guest": 16}, "lowest_empty_orbital": {"eV": 3.4, "percent_on_the_guest": 1}}}}, "HSE06": {"moments_and_shares": "Hirshfeld's and Voronoi's, in our DFT code", "nearest_atoms_of_the_replaced_atom_Å": {"Ga": [1.95, 1.95, 1.95, 1.95]}, "by_charge": {"+1": {"is_settled": false, "nearest_atoms_Å": {"Ga": [2.21, 2.23, 2.23, 2.29]}, "guest_off_its_site_Å": 0.07, "largest_move_of_a_host_atom_Å": 0.35, "the_cell's_moment_μB": 1, "moment_on_the_guest_μB": 0.33, "highest_filled_orbital": {"eV": -0.09, "percent_on_the_guest": 16}, "lowest_empty_orbital": {"eV": 0.9, "percent_on_the_guest": 32}}, "0": {"is_settled": false, "nearest_atoms_Å": {"Ga": [2.2, 2.2, 2.2, 2.22]}, "guest_off_its_site_Å": 0.04, "largest_move_of_a_host_atom_Å": 0.31, "the_cell's_moment_μB": 0, "highest_filled_orbital": {"eV": 0.27, "percent_on_the_guest": 26}, "lowest_empty_orbital": {"eV": 4.29, "percent_on_the_guest": 1}}}}, "DD-RSH-CAM": {"moments_and_shares": "Hirshfeld's and Voronoi's, in our DFT code", "nearest_atoms_of_the_replaced_atom_Å": {"Ga": [1.95, 1.95, 1.95, 1.95]}, "by_charge": {"+3": {"is_settled": false, "nearest_atoms_Å": {"N": [1.75], "Ga": [2.3, 2.38, 2.46]}, "guest_off_its_site_Å": 0.59, "largest_move_of_a_host_atom_Å": 0.91, "the_cell's_moment_μB": 1, "moment_on_the_guest_μB": 0.4, "highest_filled_orbital": {"eV": 0.03, "percent_on_the_guest": 30}, "lowest_empty_orbital": {"eV": 1.7, "percent_on_the_guest": 38}}, "+2": {"is_settled": false, "nearest_atoms_Å": {"N": [1.85], "Ga": [2.22, 2.34, 2.34]}, "guest_off_its_site_Å": 0.5, "largest_move_of_a_host_atom_Å": 0.83, "the_cell's_moment_μB": 0, "highest_filled_orbital": {"eV": 0.14, "percent_on_the_guest": 29}, "lowest_empty_orbital": {"eV": 3.89, "percent_on_the_guest": 19}}, "+1": {"is_settled": false, "nearest_atoms_Å": {"Ga": [2.22, 2.24, 2.24, 2.3]}, "guest_off_its_site_Å": 0.08, "largest_move_of_a_host_atom_Å": 0.37, "the_cell's_moment_μB": 1, "moment_on_the_guest_μB": 0.35, "highest_filled_orbital": {"eV": -0.03, "percent_on_the_guest": 20}, "lowest_empty_orbital": {"eV": 1.54, "percent_on_the_guest": 35}}, "0": {"is_settled": false, "nearest_atoms_Å": {"Ga": [2.19, 2.19, 2.2, 2.22]}, "guest_off_its_site_Å": 0.04, "largest_move_of_a_host_atom_Å": 0.31, "the_cell's_moment_μB": 0, "highest_filled_orbital": {"eV": 0.28, "percent_on_the_guest": 28}, "lowest_empty_orbital": {"eV": 4.82, "percent_on_the_guest": 1}}}}}, "structure": {"host": {"relaxed_in": "r²SCAN", "relaxed_by": "our DFT code", "cell": {"a": 3.184, "c": 5.184}, "sites": [["Ga", "2b", "1/3", "2/3", 0], ["N", "2b", "1/3", "2/3", 0.3768]], "starting_structure": "a calculated one from the Materials Project"}, "defect_in_r²SCAN": {"supercell_vectors_Å": [[9.552, 0.0, 0.0], [4.776, 8.272, 0.0], [0.0, 0.0, 10.369]], "the_16_nearest_atoms_from_the_guest_by_charge_Å": {"+2, not settled": [["N", -0.96, -0.55, -1.49], ["Ga", -1.58, -0.91, 1.24], ["Ga", 1.93, -0.87, 0.95], ["Ga", 0.2, 2.11, 0.95], ["Ga", 0.54, 0.32, -2.32], ["N", -1.36, -2.68, 0.48], ["N", -3.01, 0.17, 0.48], ["Ga", -1.22, -2.57, -1.45], ["Ga", -2.84, 0.24, -1.45], ["N", 2.06, -0.78, -2.35], ["N", 0.35, 2.19, -2.36], ["N", 1.88, -2.67, 0.35], ["N", -1.38, 2.97, 0.35], ["N", 3.43, 0.15, 0.35], ["N", 1.85, 2.9, 0.35], ["N", -1.34, -0.77, 3.15]], "0, not settled": [["Ga", 1.77, -1.02, 0.75], ["Ga", -1.77, -1.02, 0.75], ["Ga", 0.0, 2.04, 0.75], ["Ga", 0.01, 0.01, -2.2], ["Ga", 0.01, 0.01, 3.22], ["N", 1.62, -2.79, 0.02], ["N", -1.62, -2.8, 0.02], ["N", 3.23, 0.0, 0.02], ["N", -3.23, 0.0, 0.02], ["N", -1.61, 2.8, 0.02], ["N", 1.61, 2.8, 0.02], ["N", -1.62, -0.93, -2.65], ["N", 1.63, -0.94, -2.65], ["N", 0.0, 1.89, -2.65], ["N", -1.62, -0.93, 2.68], ["N", 1.63, -0.93, 2.69]]}}}, "notes": {"on all the methods": ["Charges from +4 to −2 were calculated, in a supercell of 72 atoms whose images lie 9.6 Å apart. There, at one mean-value k-point, away from Γ, VASP relaxed 33 defect structures with PBEsol, and then, with r²SCAN, the best at each charge that the defect held. A relaxation stops, often at its first step in the second functional, once it is predicted to gain under 4 meV more in the first or 8 meV in the second (16 after its first step), and that gain is counted. One that runs out of steps may have up to 50 meV left. The size correction (after Kumagai and Oba) uses a static permittivity of 9.6 to 10.6 by axis.", "An electron that might trap itself beside it wasn't sought.", "Only the nearest neighbours are listed, so longer bonds may be left out.", "Every value leaves out spin–orbit coupling, which in r²SCAN hardly changes the host's gap.", "The host was relaxed with its symmetry kept. On a coarser k-mesh that both codes took, VASP's gap with the supercell's PAW files differs from our DFT code's in HSE06 by −0.009 eV (−0.3%), and in DD-RSH-CAM by −0.003 eV (−0.1%).", "DD-RSH-CAM's share of exact exchange comes from the electronic permittivity in r²SCAN, and wasn't made self-consistent. Fitted to the screening in the random-phase approximation on r²SCAN's bands, its inverse range is 1.44 Å⁻¹.", "The search can miss a lower structure. In the quickest 59 settled defects of a random sample, twelve further random starting structures at each charge that they held lowered the least energy at some Fermi level by over 0.1 eV in 8, in r²SCAN's first supercell, and by up to 1.3 eV (26% of that gap). This record's search had no such random structures.", "To scale any error here, 0.1 eV is 3.1% of this crystal's gap in HSE06. The tests and other runs of ours that the methods' notes cite mostly used earlier builds of the programs."], "on r²SCAN": ["The band edges are HSE06's, by our DFT code, 3.2 eV apart, with the top placed by VASP. Aligned by the mean electrostatic potential, HSE06's valence-band top lies 0.56 eV below r²SCAN's, and its conduction-band bottom 0.32 eV above r²SCAN's, whose gap is 2.33 eV with the supercell's settings. Unless it is said below, a deep level stays put while those edges move, so its depth changes by that edge's shift.", "The defect's levels aren't settled, since the search for a trapped hole found, as its lowest, one that has at most a quarter of its orbital on any one atom, and whose depth this method can't give. Such a carrier can still be a small polaron that one atom shares with its neighbours. By r²SCAN or r²SCAN+rVV10, with the self-interaction taken out, most that we examined had over two thirds of their orbital on seven atoms.", "What follows is what came out all the same, and none of it is settled. As the Fermi level rises through the gap, the defect's charge goes from +2 to 0. (+2/0) lies 0.07 eV above the valence-band top and 3.15 eV below the conduction-band bottom. It takes more than one electron at once, and there the charge +1 lies at most 0.07 eV higher (which is what a free hole adds to the charge of 0), so the size of any negative U isn't known.", "At a charge of 0, it has 4 Ga at 2.17 to 2.20 Å, where N had 4 Ga at 1.95 Å. At a charge of +2, it has 1 N at 1.86 Å and 1 Ga at 2.21 Å, where N had 4 Ga at 1.95 Å (of which 3 Ga are now 2.32 to 2.40 Å away), and lies 0.5 Å off the site, and one N atom has moved 0.8 Å towards the defect's site.", "Formation energy, not settled: 2.43 eV with the Fermi level in mid-gap (2.29 eV at the valence-band top and 2.43 eV at the conduction-band bottom), under the conditions of growth that favour the defect most, with chemical potentials, counted from the elements at 0 K, of −0.78 eV for P and −1.03 eV for N, in equilibrium with solid GaP from the Materials Project.", "The spin isn't settled, since with two unpaired electrons the charge of +2 lies only about 0.05 eV higher than with none. That near the valence-band top, and at so high a charge, (+2/0) may not lie in the gap at all, given the error of the correction for the cell's size. (+2/0) lies inside r²SCAN's own valence band, and is in the gap only if it really stays put while that edge moves to HSE06's.", "These further numbers aren't settled. A state at a charge of +1 isn't counted, since a carrier might trap itself more deeply. If it is counted, then by r²SCAN's own states, at +4, +3, +2, +1 and 0, (+1/0) lies 0.59 eV above the valence-band top. At a charge of +1 the search for a trapped hole found one that is bound by 0.52 eV, but only 24% of it lies on its leading atom. The distortion that traps the hole costs 0.39 eV, so that its light would peak at 2.31 eV.", "The chemical potentials rest on energies at 0 K in r²SCAN, by our DFT code, of the elements, the host and any competing phases, each relaxed within its symmetry and searched for lower magnetic states in small cells. Those phases were picked from lists of known and predicted crystals by earlier calculations and learned potentials' estimates, so one may have been missed. Unmeasured cells that seem to be only the host with a little of the guest weren't counted.", "The formation energy depends only on the difference between the two chemical potentials, and other pairs may give the same."], "on HSE06": ["The defect's levels aren't settled, since the search for a trapped hole found, as its lowest, one that has at most a quarter of its orbital on any one atom, and whose depth this method can't give. Such a carrier can still be a small polaron that one atom shares with its neighbours. By r²SCAN or r²SCAN+rVV10, with the self-interaction taken out, most that we examined had over two thirds of their orbital on seven atoms. What follows is what came out all the same, and none of it is settled.", "Our DFT code then relaxed the perfect cell and seven of the defect's structures in HSE06, on the same lattice. The perfect cell's atoms hardly moved. The valence-band top and the gap of 3.21 eV are HSE06's by our DFT code for the crystal's own cell, whose atoms were relaxed likewise, but on a k-mesh and with its symmetry kept. That hardly changed the gap.", "At each structure's end our DFT code searched for a lower electronic state, with the net spin free. The atoms were held in that search, so it can miss a state that is lower only once they have moved. For the states that count it found none more than 0.03 eV lower.", "At a charge of +4 the defect was also relaxed from the structure and spin that it has in DD-RSH-CAM, which gave the state that counts, whose gain on relaxing is from there.", "As the Fermi level rises through the gap, the defect's charge goes from +1 to 0. (+1/0) lies 0.36 eV above the valence-band top and 2.86 eV below the conduction-band bottom.", "Counting from the valence-band top, the study from r²SCAN's energies, in the same gap, has (+2/0) at 0.07 eV.", "At a charge of 0, it has 4 Ga at 2.21 Å, where N had 4 Ga at 1.95 Å. At a charge of +1, with one unpaired electron and 33% of the atoms' spin on one P, it has 4 Ga at 2.21 to 2.29 Å, where N had 4 Ga at 1.95 Å.", "At a charge of +2 it can rearrange, but the best such structure that was found misses being stable by 0.13 eV where it comes nearest: it has 1 N at 1.86 Å and 1 Ga at 2.22 Å, where N had 4 Ga at 1.95 Å (of which 3 Ga are now 2.34 to 2.42 Å away), and lies 0.5 Å off the site, and one N atom has moved 0.8 Å towards the defect's site.", "The defect's own relaxation in HSE06 gained 0.02 eV at +4, 0.04 eV at +3, 0.02 eV at +2, 0.03 eV at +1 and 0.01 eV at 0. At a charge of +1 the hybrid started from a structure that may spread the hole too far in so polar a crystal, so its level may be deeper.", "At a charge of +1 the defect can capture an electron from the conduction-band bottom, which frees 2.86 eV. Its luminescence isn't settled, since its levels aren't, so these numbers are only for information. The atoms then move, by 1.1 amu^½ Å in mass-weighted distance, and give 0.44 eV to phonons, so the emission peaks at 2.42 eV. Of that relaxation, 0.17 eV is the correction for the cell's size, mostly for the ions' polarisation beyond it. The motion and its forces are only those within the cell. By the forces that set off that motion, the phonons' mean energy is 62 meV, and so the Huang–Rhys factor is 7.1. That makes the band 0.39 eV wide at half its height in the cold, and 0.43 eV at 300 K. The two states' parabolas cross 3.3 eV up, which is the classical barrier to capture without light. Any error in HSE06's gap passes into these energies."], "on DD-RSH-CAM": ["The defect's levels aren't settled, since the search for a trapped hole found, as its lowest, one that has at most a quarter of its orbital on any one atom, and whose depth this method can't give. Such a carrier can still be a small polaron that one atom shares with its neighbours. By r²SCAN or r²SCAN+rVV10, with the self-interaction taken out, most that we examined had over two thirds of their orbital on seven atoms. What follows is what came out all the same, and none of it is settled.", "Our DFT code then relaxed the perfect cell and seven of the defect's structures in DD-RSH-CAM, on the same lattice. The perfect cell's atoms hardly moved. The valence-band top and the gap of 3.63 eV are DD-RSH-CAM's by our DFT code for the crystal's own cell, whose atoms were relaxed likewise, but on a k-mesh and with its symmetry kept. That hardly changed the gap. DD-RSH-CAM's share of exact exchange falls from 100% at short range to 18% at long range, which is the inverse of the crystal's electronic permittivity, and is half way between at 0.3 Å.", "At each structure's end our DFT code searched for a lower electronic state, with the net spin free. The atoms were held in that search, so it can miss a state that is lower only once they have moved. For the states that count it found none more than 0.03 eV lower.", "As the Fermi level rises through the gap, the defect's charge goes from +3 to +2, then +1, then 0. (+3/+2) lies 0.04 eV above the valence-band top and 3.60 eV below the conduction-band bottom. (+2/+1) lies 0.31 eV above the valence-band top and 3.33 eV below the conduction-band bottom. (+1/0) lies 0.71 eV above the valence-band top and 2.93 eV below the conduction-band bottom.", "Counting from the valence-band top, the study from r²SCAN's energies, in HSE06's gap of 3.2 eV, has (+2/0) at 0.07 eV. That puts (+2/0) 3.15 eV below HSE06's conduction-band bottom.", "At a charge of 0, it has 4 Ga at 2.19 to 2.22 Å, where N had 4 Ga at 1.95 Å. At a charge of +1, with one unpaired electron and 35% of the atoms' spin on one P, it has 4 Ga at 2.22 to 2.30 Å, where N had 4 Ga at 1.95 Å. At a charge of +2, it has 1 N at 1.85 Å and 1 Ga at 2.22 Å, where N had 4 Ga at 1.95 Å (of which 3 Ga are now 2.34 to 2.41 Å away), and lies 0.5 Å off the site, and one N atom has moved 0.8 Å towards the defect's site. At a charge of +3, with one unpaired electron and 40% of the atoms' spin on one P, it has 1 N at 1.75 Å, where N had 4 Ga at 1.95 Å (of which 4 Ga are now 2.30 to 2.51 Å away), and lies 0.6 Å off the site, and one Ga atom has moved 0.9 Å away from the defect's site.", "At a charge of +4 it can rearrange, but the best such structure that was found misses being stable by 0.05 eV where it comes nearest: it has 2 N at 1.71 to 1.76 Å, where N had 4 Ga at 1.95 Å (of which 4 Ga are now 2.28 to 4.00 Å away), and lies 1.6 Å off the site, and one Ga atom has moved 0.9 Å off its site.", "The defect's own relaxation in DD-RSH-CAM gained 0.08 eV at +4, 0.10 eV at +3, 0.03 eV at +2, 0.06 eV at +1 and 0.02 eV at 0. At a charge of +1 the hybrid started from a structure that may spread the hole too far in so polar a crystal, so its level may be deeper.", "At a charge of +1 the defect can capture an electron from the conduction-band bottom, which frees 2.93 eV. Its luminescence isn't settled, since its levels aren't, so these numbers are only for information. The atoms then move, by 1.3 amu^½ Å in mass-weighted distance, and give 0.49 eV to phonons, so the emission peaks at 2.44 eV. Of that relaxation, 0.17 eV is the correction for the cell's size, mostly for the ions' polarisation beyond it. The motion and its forces are only those within the cell. By the forces that set off that motion, the phonons' mean energy is 62 meV, and so the Huang–Rhys factor is 7.9. That makes the band 0.41 eV wide at half its height in the cold, and 0.45 eV at 300 K. The two states' parabolas cross 3.1 eV up, which is the classical barrier to capture without light. Any error in DD-RSH-CAM's gap passes into these energies.", "That near the valence-band top, and at so high a charge, (+3/+2) may not lie in the gap at all, given the error of the correction for the cell's size."]}, "run_times": ["HSE06 single point, with a search for lower states, in our DFT code (72 atoms): 183 s on 8 vCPUs (AMD EPYC).", "HSE06 relaxation, with a search for lower states, in our DFT code (72 atoms): 93 s on 8 vCPUs (AMD EPYC).", "HSE06 band edges of the host in our DFT code (4 atoms): 6 s on 16 vCPUs (AMD EPYC).", "HSE06 relaxation of the host's own cell in our DFT code (4 atoms): 14 s on 8 vCPUs (Intel Xeon).", "HSE06 band edges of the host in our DFT code (4 atoms): 13 s on 8 vCPUs (AMD EPYC).", "HSE06 relaxation, with a search for lower states, in our DFT code, 7 runs (72 atoms): 15 to 37 s each on one H200.", "DD-RSH-CAM single point, with a search for lower states, in our DFT code (72 atoms): 326 s on 8 vCPUs (AMD EPYC).", "DD-RSH-CAM relaxation, with a search for lower states, in our DFT code (72 atoms): 157 s on 8 vCPUs (AMD EPYC).", "DD-RSH-CAM band edges of the host in our DFT code (4 atoms): 7 s on 16 vCPUs (AMD EPYC).", "DD-RSH-CAM relaxation of the host's own cell in our DFT code (4 atoms): 15 s on 8 vCPUs (AMD EPYC).", "DD-RSH-CAM band edges of the host in our DFT code (4 atoms): 21 s on 8 vCPUs (Intel Xeon).", "DD-RSH-CAM relaxation, with a search for lower states, in our DFT code, 7 runs (72 atoms): 24 to 77 s each on one H200.", "HSE06 single point, with a search for lower states, in our DFT code (72 atoms): 12 s on one H200.", "DD-RSH-CAM single point, with a search for lower states, in our DFT code (72 atoms): 10 s on one H200."]}